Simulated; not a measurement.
{"material": "amorphous Zn₀.₈Y₀.₂O₁.₁ on GaN", "family": "amorphous insulators on GaN and silicon carbide", "design": {"channel": "GaN", "host": "Zn", "guest": "Y", "share": 0.2, "nitrogen": 0}, "what": "one periodic stack of amorphous Zn₀.₈Y₀.₂O₁.₁ and GaN(0001), with two interfaces", "formula": "Ga120Y12Zn48H18N120O75", "method": "Quenched from the melt with the learned potential PET-MAD, and partly relaxed in r²SCAN with the channel's inner planes held. The barriers use this stack's line-up, HSE06 edges for the channel, and dielectric-dependent PBE0 edges for the vibrating glass. The channel is two mirrored halves, whose backs are capped with hydrogen and face each other across a gap.", "check_against_measurements": {"summary": "Barriers for holes were compared with 18 photoemission values from three groups, mostly of simple oxides on GaN. A change of insulator within one group's values was 0.63 eV off, against 1.03 eV for predicting no change, but among the metal oxides alone it was hardly better than predicting no change. Barriers for electrons failed the same check (1.6 eV off, no better than no change), and oxynitrides, the interface's own dipole and the other properties are unchecked.", "properties": {"barrier for holes": {"bar": "missed, with an error in a change of 0.63 eV, where 0.5 was allowed and predicting no change gives 1.03", "least_change_taken_as_resolved": "0.65 eV"}}, "failed": {"barrier for electrons": "an error in a change of 1.63 eV, against a bar of 0.50 and 1.60 for predicting no change"}}, "known_limit": "Against 12 measured cases on GaN and SiC, ten of this method's conduction edges were within about 0.8 eV, as often high as low. MgO's was about 3 eV too low, and that of an oxide of Al and Ti 1.5 eV too high. So a change in the barrier for electrons between insulators was no better than predicting none.", "caveats": ["By our own rule, a cell is partly crystallised if its cations' strongest Bragg peak is over half a perfect crystal's. Glassy ones have 0.15 to 0.4 of it, and some lie between.", "The hybrid's gaps of these glasses can miss those of real films by about 2 eV either way. Silica's is 9.9 eV against a measured 8.9 (Afanas'ev and Stesmans, 2000), and MgO's barriers on GaN are 2.3 eV for holes and 0.1 for electrons, against a measured 1.2 and 2.8 (Supardan and colleagues, 2019)."], "against_photoemission": "This very pair wasn't compared. In the check's ZnO on GaN, the barrier for holes is 0.71 eV below one group's measured value. This design may miss by another amount.", "quench_ps": 13.8, "partly_crystallised": false, "strongest_bragg_peak_of_the_cations": 0.169, "barriers_ev": {"electrons": 0.276, "holes": 0.209}, "r2scan_gap_at_one_k_point_ev": 1.898, "largest_force_left_ev_angstrom": 0.321, "structure_from_learned_potential": {"lattice_angstrom": [[9.567, 5.524, 0.0], [-9.567, 5.524, 0.0], [0.0, 0.0, 47.695]], "sites_fractional": [["Ga", 0.0026, 0.5032, 0.5882], ["Ga", 0.167, 0.8374, 0.5878], ["Ga", 0.9976, 0.0015, 0.5885], ["Ga", 0.1666, 0.3336, 0.5861], ["Ga", 0.3364, 0.6727, 0.5887], ["Ga", 0.332, 0.1692, 0.5875], ["Ga", 0.5005, 0.5044, 0.5888], ["Ga", 0.6652, 0.8333, 0.5874], ["Ga", 0.4991, 0.0046, 0.5866], ["Ga", 0.6661, 0.3349, 0.5906], ["Ga", 0.8326, 0.6654, 0.5877], ["Ga", 0.8324, 0.172, 0.5867], ["N", 0.1682, 0.6702, 0.5752], ["N", 0.3319, 0.0026, 0.5741], ["N", 0.1635, 0.1651, 0.5742], ["N", 0.3337, 0.5046, 0.5751], ["N", 0.5002, 0.8368, 0.5745], ["N", 0.5014, 0.3369, 0.5756], ["N", 0.6673, 0.668, 0.5745], ["N", 0.8327, 0.003, 0.575], ["N", 0.6658, 0.1713, 0.5745], ["N", 0.8335, 0.4986, 0.5754], ["N", 0.9988, 0.8356, 0.5752], ["N", 0.0005, 0.3369, 0.5743], ["Ga", 0.1671, 0.667, 0.534], ["Ga", 0.333, 0.0003, 0.5335], ["Ga", 0.1661, 0.1659, 0.5335], ["Ga", 0.3341, 0.5012, 0.5339], ["Ga", 0.4999, 0.8335, 0.5336], ["Ga", 0.5009, 0.3341, 0.5344], ["Ga", 0.6666, 0.6665, 0.5338], ["Ga", 0.8335, 0.0003, 0.5339], ["Ga", 0.6665, 0.168, 0.5337], ["Ga", 0.833, 0.4991, 0.5342], ["Ga", 0.9998, 0.8338, 0.534], ["Ga", 0.0, 0.3341, 0.5334], ["N", 0.0, 0.5, 0.5204], ["N", 0.1667, 0.8333, 0.5204], ["N", 0.0, 0.0, 0.5204], ["N", 0.1667, 0.3333, 0.5204], ["N", 0.3333, 0.6667, 0.5204], ["N", 0.3333, 0.1667, 0.5204], ["N", 0.5, 0.5, 0.5204], ["N", 0.6667, 0.8333, 0.5204], ["N", 0.5, 0.0, 0.5204], ["N", 0.6667, 0.3333, 0.5204], ["N", 0.8333, 0.6667, 0.5204], ["N", 0.8333, 0.1667, 0.5204], ["Ga", 0.0, 0.5, 0.4794], ["Ga", 0.1667, 0.8333, 0.4794], ["Ga", 0.0, 0.0, 0.4794], ["Ga", 0.1667, 0.3333, 0.4794], ["Ga", 0.3333, 0.6667, 0.4794], ["Ga", 0.3333, 0.1667, 0.4794], ["Ga", 0.5, 0.5, 0.4794], ["Ga", 0.6667, 0.8333, 0.4794], ["Ga", 0.5, 0.0, 0.4794], ["Ga", 0.6667, 0.3333, 0.4794], ["Ga", 0.8333, 0.6667, 0.4794], ["Ga", 0.8333, 0.1667, 0.4794], ["N", 0.1667, 0.6667, 0.4659], ["N", 0.3333, 1.0, 0.4659], ["N", 0.1667, 0.1667, 0.4659], ["N", 0.3333, 0.5, 0.4659], ["N", 0.5, 0.8333, 0.4659], ["N", 0.5, 0.3333, 0.4659], ["N", 0.6667, 0.6667, 0.4659], ["N", 0.8333, 1.0, 0.4659], ["N", 0.6667, 0.1667, 0.4659], ["N", 0.8333, 0.5, 0.4659], ["N", 0.0, 0.8333, 0.4659], ["N", 1.0, 0.3333, 0.4659], ["Ga", 0.1667, 0.6667, 0.4249], ["Ga", 0.3333, 1.0, 0.4249], ["Ga", 0.1667, 0.1667, 0.4249], ["Ga", 0.3333, 0.5, 0.4249], ["Ga", 0.5, 0.8333, 0.4249], ["Ga", 0.5, 0.3333, 0.4249], ["Ga", 0.6667, 0.6667, 0.4249], ["Ga", 0.8333, 1.0, 0.4249], ["Ga", 0.6667, 0.1667, 0.4249], ["Ga", 0.8333, 0.5, 0.4249], ["Ga", 0.0, 0.8333, 0.4249], ["Ga", 1.0, 0.3333, 0.4249], ["N", 0.0, 0.5, 0.4115], ["N", 0.1667, 0.8333, 0.4115], ["N", 0.0, 0.0, 0.4115], ["N", 0.1667, 0.3333, 0.4115], ["N", 0.3333, 0.6667, 0.4115], ["N", 0.3333, 0.1667, 0.4115], ["N", 0.5, 0.5, 0.4115], ["N", 0.6667, 0.8333, 0.4115], ["N", 0.5, 0.0, 0.4115], ["N", 0.6667, 0.3333, 0.4115], ["N", 0.8333, 0.6667, 0.4115], ["N", 0.8333, 0.1667, 0.4115], ["Ga", 0.0, 0.5, 0.3705], ["Ga", 0.1667, 0.8333, 0.3705], ["Ga", 0.0, 0.0, 0.3705], ["Ga", 0.1667, 0.3333, 0.3705], ["Ga", 0.3333, 0.6667, 0.3705], ["Ga", 0.3333, 0.1667, 0.3705], ["Ga", 0.5, 0.5, 0.3705], ["Ga", 0.6667, 0.8333, 0.3705], ["Ga", 0.5, 0.0, 0.3705], ["Ga", 0.6667, 0.3333, 0.3705], ["Ga", 0.8333, 0.6667, 0.3705], ["Ga", 0.8333, 0.1667, 0.3705], ["N", 0.1667, 0.6667, 0.357], ["N", 0.3333, 1.0, 0.357], ["N", 0.1667, 0.1667, 0.357], ["N", 0.3333, 0.5, 0.357], ["N", 0.5, 0.8333, 0.357], ["N", 0.5, 0.3333, 0.357], ["N", 0.6667, 0.6667, 0.357], ["N", 0.8333, 1.0, 0.357], ["N", 0.6667, 0.1667, 0.357], ["N", 0.8333, 0.5, 0.357], ["N", 0.0, 0.8333, 0.357], ["N", 1.0, 0.3333, 0.357], ["H", 0.3333, 1.0, 0.3356], ["H", 0.1667, 0.1667, 0.3356], ["H", 0.3333, 0.5, 0.3356], ["H", 0.5, 0.8333, 0.3356], ["H", 0.6667, 0.6667, 0.3356], ["H", 0.6667, 0.1667, 0.3356], ["H", 0.8333, 0.5, 0.3356], ["H", 0.0, 0.8333, 0.3356], ["H", 1.0, 0.3333, 0.3356], ["Ga", 0.9972, 0.4949, 0.9984], ["Ga", 0.1649, 0.8332, 0.0073], ["Ga", 0.0007, 0.0042, 0.9998], ["Ga", 0.1678, 0.3325, 0.9983], ["Ga", 0.3348, 0.6649, 0.9986], ["Ga", 0.3342, 0.1664, 0.0013], ["Ga", 0.5008, 0.4958, 0.9992], ["Ga", 0.6707, 0.826, 0.9982], ["Ga", 0.5026, 0.9977, 0.997], ["Ga", 0.6659, 0.3295, 0.0002], ["Ga", 0.8414, 0.6674, 0.0015], ["Ga", 0.8309, 0.1635, 0.0028], ["N", 0.1644, 0.6638, 0.0123], ["N", 0.3364, 0.997, 0.0133], ["N", 0.1676, 0.1685, 0.0135], ["N", 0.3332, 0.4986, 0.0128], ["N", 0.5031, 0.8311, 0.0114], ["N", 0.5009, 0.3317, 0.014], ["N", 0.6698, 0.6617, 0.0131], ["N", 0.8314, 0.9947, 0.014], ["N", 0.6614, 0.1621, 0.0141], ["N", 0.8347, 0.4958, 0.0135], ["N", 0.0024, 0.8393, 0.0152], ["N", 0.0031, 0.3342, 0.0131], ["Ga", 0.1664, 0.6641, 0.0547], ["Ga", 0.3362, 0.0015, 0.0549], ["Ga", 0.1665, 0.1673, 0.0543], ["Ga", 0.3333, 0.4993, 0.0538], ["Ga", 0.5011, 0.8337, 0.0532], ["Ga", 0.5009, 0.3341, 0.0545], ["Ga", 0.6665, 0.6661, 0.0541], ["Ga", 0.8327, 0.9984, 0.0545], ["Ga", 0.6653, 0.166, 0.0545], ["Ga", 0.8335, 0.4988, 0.0543], ["Ga", 0.9989, 0.8345, 0.0558], ["Ga", 0.0013, 0.3339, 0.0542], ["N", 0.0, 0.5, 0.0679], ["N", 0.1667, 0.8333, 0.0679], ["N", 0.0, 0.0, 0.0679], ["N", 0.1667, 0.3333, 0.0679], ["N", 0.3333, 0.6667, 0.0679], ["N", 0.3333, 0.1667, 0.0679], ["N", 0.5, 0.5, 0.0679], ["N", 0.6667, 0.8333, 0.0679], ["N", 0.5, 0.0, 0.0679], ["N", 0.6667, 0.3333, 0.0679], ["N", 0.8333, 0.6667, 0.0679], ["N", 0.8333, 0.1667, 0.0679], ["Ga", 0.0, 0.5, 0.1089], ["Ga", 0.1667, 0.8333, 0.1089], ["Ga", 0.0, 0.0, 0.1089], ["Ga", 0.1667, 0.3333, 0.1089], ["Ga", 0.3333, 0.6667, 0.1089], ["Ga", 0.3333, 0.1667, 0.1089], ["Ga", 0.5, 0.5, 0.1089], ["Ga", 0.6667, 0.8333, 0.1089], ["Ga", 0.5, 0.0, 0.1089], ["Ga", 0.6667, 0.3333, 0.1089], ["Ga", 0.8333, 0.6667, 0.1089], ["Ga", 0.8333, 0.1667, 0.1089], ["N", 0.1667, 0.6667, 0.1223], ["N", 0.3333, 1.0, 0.1223], ["N", 0.1667, 0.1667, 0.1223], ["N", 0.3333, 0.5, 0.1223], ["N", 0.5, 0.8333, 0.1223], ["N", 0.5, 0.3333, 0.1223], ["N", 0.6667, 0.6667, 0.1223], ["N", 0.8333, 1.0, 0.1223], ["N", 0.6667, 0.1667, 0.1223], ["N", 0.8333, 0.5, 0.1223], ["N", 0.0, 0.8333, 0.1223], ["N", 1.0, 0.3333, 0.1223], ["Ga", 0.1667, 0.6667, 0.1634], ["Ga", 0.3333, 1.0, 0.1634], ["Ga", 0.1667, 0.1667, 0.1634], ["Ga", 0.3333, 0.5, 0.1634], ["Ga", 0.5, 0.8333, 0.1634], ["Ga", 0.5, 0.3333, 0.1634], ["Ga", 0.6667, 0.6667, 0.1634], ["Ga", 0.8333, 1.0, 0.1634], ["Ga", 0.6667, 0.1667, 0.1634], ["Ga", 0.8333, 0.5, 0.1634], ["Ga", 0.0, 0.8333, 0.1634], ["Ga", 1.0, 0.3333, 0.1634], ["N", 0.0, 0.5, 0.1768], ["N", 0.1667, 0.8333, 0.1768], ["N", 0.0, 0.0, 0.1768], ["N", 0.1667, 0.3333, 0.1768], ["N", 0.3333, 0.6667, 0.1768], ["N", 0.3333, 0.1667, 0.1768], ["N", 0.5, 0.5, 0.1768], ["N", 0.6667, 0.8333, 0.1768], ["N", 0.5, 0.0, 0.1768], ["N", 0.6667, 0.3333, 0.1768], ["N", 0.8333, 0.6667, 0.1768], ["N", 0.8333, 0.1667, 0.1768], ["Ga", 0.0, 0.5, 0.2178], ["Ga", 0.1667, 0.8333, 0.2178], ["Ga", 0.0, 0.0, 0.2178], ["Ga", 0.1667, 0.3333, 0.2178], ["Ga", 0.3333, 0.6667, 0.2178], ["Ga", 0.3333, 0.1667, 0.2178], ["Ga", 0.5, 0.5, 0.2178], ["Ga", 0.6667, 0.8333, 0.2178], ["Ga", 0.5, 0.0, 0.2178], ["Ga", 0.6667, 0.3333, 0.2178], ["Ga", 0.8333, 0.6667, 0.2178], ["Ga", 0.8333, 0.1667, 0.2178], ["N", 0.1667, 0.6667, 0.2312], ["N", 0.3333, 1.0, 0.2312], ["N", 0.1667, 0.1667, 0.2312], ["N", 0.3333, 0.5, 0.2312], ["N", 0.5, 0.8333, 0.2312], ["N", 0.5, 0.3333, 0.2312], ["N", 0.6667, 0.6667, 0.2312], ["N", 0.8333, 1.0, 0.2312], ["N", 0.6667, 0.1667, 0.2312], ["N", 0.8333, 0.5, 0.2312], ["N", 0.0, 0.8333, 0.2312], ["N", 1.0, 0.3333, 0.2312], ["H", 0.3333, 1.0, 0.2526], ["H", 0.1667, 0.1667, 0.2526], ["H", 0.3333, 0.5, 0.2526], ["H", 0.5, 0.8333, 0.2526], ["H", 0.6667, 0.6667, 0.2526], ["H", 0.6667, 0.1667, 0.2526], ["H", 0.8333, 0.5, 0.2526], ["H", 0.0, 0.8333, 0.2526], ["H", 1.0, 0.3333, 0.2526], ["O", 0.7203, 0.5893, 0.7904], ["O", 0.0254, 0.8053, 0.6753], ["O", 0.296, 0.4892, 0.779], ["O", 0.4825, 0.4873, 0.9612], ["Y", 0.8892, 0.8239, 0.935], ["Y", 0.988, 0.426, 0.8303], ["Zn", 0.8197, 0.8443, 0.8684], ["O", 0.4012, 0.1182, 0.9095], ["Zn", 0.3577, 0.2808, 0.7043], ["Zn", 0.3345, 0.8463, 0.6438], ["Zn", 0.4997, 0.8373, 0.8285], ["Zn", 0.848, 0.3549, 0.649], ["Zn", 0.1798, 0.4995, 0.6418], ["Zn", 0.7874, 0.197, 0.7541], ["Zn", 0.1392, 0.3765, 0.6988], ["O", 0.4965, 0.1418, 0.7798], ["Zn", 0.3375, 0.3603, 0.7588], ["Zn", 0.5214, 0.9765, 0.7691], ["O", 0.2647, 0.0768, 0.8501], ["Zn", 0.838, 0.0874, 0.6934], ["Zn", 0.8365, 0.5027, 0.784], ["O", 0.8331, 0.6579, 0.6264], ["O", 0.4991, 0.0122, 0.6255], ["Y", 0.4619, 0.1588, 0.6564], ["Zn", 0.3376, 0.3478, 0.6459], ["Zn", 0.9934, 0.1774, 0.6424], ["Zn", 0.1561, 0.6441, 0.9417], ["O", 0.7367, 0.8445, 0.9043], ["O", 0.6933, 0.8137, 0.9596], ["O", 0.5109, 0.0075, 0.9578], ["Zn", 0.6536, 0.4993, 0.6485], ["Zn", 0.8457, 0.66, 0.6922], ["O", 0.6135, 0.7189, 0.7545], ["Zn", 0.9764, 0.301, 0.9439], ["O", 0.4111, 0.4302, 0.8417], ["O", 0.1393, 0.4732, 0.8674], ["Zn", 0.3911, 0.937, 0.9219], ["O", 0.5939, 0.7424, 0.8128], ["O", 0.2273, 0.2759, 0.8949], ["O", 0.215, 0.2979, 0.7246], ["Zn", 0.6051, 0.578, 0.8264], ["Y", 0.0545, 0.1056, 0.7492], ["Zn", 0.2268, 0.6771, 0.875], ["O", 0.398, 0.8124, 0.7901], ["Zn", 0.6649, 0.008, 0.6387], ["Y", 0.5022, 0.6764, 0.6622], ["O", 0.0632, 0.2708, 0.823], ["Zn", 0.2708, 0.6653, 0.7206], ["O", 0.9092, 0.6866, 0.9657], ["Zn", 0.3153, 0.9422, 0.8328], ["O", 0.0687, 0.9498, 0.9091], ["O", 0.8205, 0.6727, 0.7305], ["O", 0.4995, 0.5142, 0.6273], ["Y", 0.7094, 0.0005, 0.9362], ["O", 0.256, 0.1057, 0.6793], ["O", 0.495, 0.3678, 0.7392], ["O", 0.7576, 0.5926, 0.9185], ["O", 0.887, 0.1802, 0.9114], ["Zn", 0.6478, 0.5523, 0.7512], ["Zn", 0.1957, 0.7559, 0.7795], ["Zn", 0.7173, 0.5242, 0.8808], ["Y", 0.6523, 0.1539, 0.8748], ["O", 0.9833, 0.9991, 0.6293], ["Zn", 0.6357, 0.1818, 0.8104], ["O", 0.2294, 0.2022, 0.7877], ["O", 0.6024, 0.0798, 0.7325], ["O", 0.3341, 0.1544, 0.9636], ["O", 0.8462, 0.2379, 0.8549], ["O", 0.9927, 0.4857, 0.9574], ["O", 0.866, 0.4951, 0.678], ["O", 0.2197, 0.7688, 0.9117], ["O", 0.8292, 0.182, 0.6259], ["O", 0.0174, 0.5096, 0.6281], ["Zn", 0.7548, 0.7914, 0.788], ["O", 0.5212, 0.0282, 0.8381], ["O", 0.6676, 0.334, 0.6303], ["Zn", 0.1033, 0.4493, 0.7647], ["O", 0.2362, 0.7953, 0.7392], ["O", 0.3145, 0.6552, 0.9604], ["O", 0.7014, 0.6837, 0.6725], ["O", 0.1618, 0.3249, 0.6247], ["O", 0.824, 0.1645, 0.9655], ["Y", 0.0161, 0.2166, 0.8741], ["Zn", 0.7564, 0.8089, 0.7272], ["Zn", 0.8974, 0.1317, 0.8012], ["O", 0.2147, 0.0519, 0.739], ["Zn", 0.3032, 0.072, 0.7743], ["O", 0.8859, 0.994, 0.7194], ["O", 0.666, 0.9634, 0.6767], ["O", 0.5599, 0.9633, 0.9019], ["Zn", 0.9086, 0.4655, 0.7158], ["O", 0.9773, 0.2489, 0.7632], ["Zn", 0.4588, 0.6781, 0.7799], ["Y", 0.0957, 0.0276, 0.8196], ["O", 0.6214, 0.3324, 0.8757], ["O", 0.3401, 0.6851, 0.6285], ["Zn", 0.5208, 0.9337, 0.7042], ["Zn", 0.8188, 0.8169, 0.6434], ["Zn", 0.3289, 0.5012, 0.9435], ["O", 0.0494, 0.5612, 0.7886], ["Zn", 0.3359, 0.506, 0.8718], ["O", 0.0058, 0.0094, 0.9615], ["Zn", 0.8178, 0.5041, 0.9471], ["Zn", 0.6002, 0.6122, 0.9328], ["Zn", 0.5393, 0.7772, 0.8924], ["O", 0.7473, 0.6612, 0.8551], ["O", 0.1614, 0.3283, 0.9579], ["O", 0.9541, 0.0119, 0.8532], ["Zn", 0.2626, 0.3652, 0.8133], ["O", 0.2886, 0.4736, 0.6704], ["O", 0.7853, 0.3667, 0.8131], ["O", 0.4133, 0.7168, 0.8611], ["O", 0.9645, 0.2614, 0.6765], ["O", 0.32, 0.1682, 0.6258], ["Zn", 0.5793, 0.2524, 0.7461], ["O", 0.6616, 0.8348, 0.6261], ["O", 0.4405, 0.581, 0.9083], ["Zn", 0.9995, 0.6678, 0.6459], ["O", 0.6689, 0.3365, 0.9615], ["O", 0.1933, 0.9121, 0.7992], ["O", 0.7867, 0.3775, 0.7472], ["Zn", 0.1412, 0.9901, 0.648], ["O", 0.1678, 0.7869, 0.8545], ["O", 0.4929, 0.3578, 0.6732], ["O", 0.0958, 0.494, 0.7234], ["O", 0.4355, 0.7322, 0.7011], ["O", 0.3801, 0.9472, 0.6792], ["O", 0.9252, 0.9705, 0.7873], ["Y", 0.1858, 0.1467, 0.9342], ["Zn", 0.505, 0.1922, 0.9449], ["Y", 0.3926, 0.2543, 0.8741], ["O", 0.1686, 0.842, 0.6269], ["Zn", 0.1507, 0.8911, 0.8833], ["Y", 0.1978, 0.9141, 0.7068], ["O", 0.7122, 0.0782, 0.7883]]}, "structure_after_r2scan": {"lattice_angstrom": [[9.567, 5.524, 0.0], [-9.567, 5.524, 0.0], [0.0, 0.0, 47.695]], "sites_fractional": [["Ga", 0.0033, 0.5012, 0.5885], ["Ga", 0.1674, 0.8356, 0.5878], ["Ga", 0.9976, 0.9991, 0.5891], ["Ga", 0.1662, 0.3306, 0.5865], ["Ga", 0.3364, 0.6697, 0.589], ["Ga", 0.3319, 0.1667, 0.5879], ["Ga", 0.5004, 0.5021, 0.5889], ["Ga", 0.6655, 0.8308, 0.5877], ["Ga", 0.4998, 0.0022, 0.587], ["Ga", 0.6662, 0.3324, 0.5907], ["Ga", 0.8327, 0.6629, 0.5878], ["Ga", 0.833, 0.1703, 0.5874], ["N", 0.1687, 0.6683, 0.5752], ["N", 0.3331, 0.001, 0.5743], ["N", 0.1636, 0.1627, 0.5744], ["N", 0.3333, 0.5016, 0.5751], ["N", 0.5004, 0.8344, 0.5746], ["N", 0.5013, 0.3346, 0.5757], ["N", 0.6675, 0.6658, 0.5745], ["N", 0.8331, 0.0015, 0.5753], ["N", 0.6664, 0.1691, 0.5747], ["N", 0.8341, 0.4964, 0.5754], ["N", 0.9989, 0.8338, 0.5753], ["N", 0.0007, 0.3348, 0.5745], ["Ga", 0.1671, 0.6668, 0.5341], ["Ga", 0.3333, 0.0003, 0.5337], ["Ga", 0.1661, 0.1656, 0.5337], ["Ga", 0.3339, 0.5008, 0.5341], ["Ga", 0.4999, 0.8333, 0.5338], ["Ga", 0.5009, 0.3338, 0.5345], ["Ga", 0.6667, 0.6663, 0.5339], ["Ga", 0.8336, 0.0003, 0.5341], ["Ga", 0.6666, 0.1677, 0.5339], ["Ga", 0.8331, 0.4988, 0.5343], ["Ga", 0.9998, 0.8337, 0.5341], ["Ga", 0.0, 0.3338, 0.5337], ["N", 0.0, 0.5, 0.5204], ["N", 0.1667, 0.8333, 0.5204], ["N", 0.0, 0.0, 0.5204], ["N", 0.1667, 0.3333, 0.5204], ["N", 0.3333, 0.6667, 0.5204], ["N", 0.3333, 0.1667, 0.5204], ["N", 0.5, 0.5, 0.5204], ["N", 0.6667, 0.8333, 0.5204], ["N", 0.5, 0.0, 0.5204], ["N", 0.6667, 0.3333, 0.5204], ["N", 0.8333, 0.6667, 0.5204], ["N", 0.8333, 0.1667, 0.5204], ["Ga", 0.0, 0.5, 0.4794], ["Ga", 0.1667, 0.8333, 0.4794], ["Ga", 0.0, 0.0, 0.4794], ["Ga", 0.1667, 0.3333, 0.4794], ["Ga", 0.3333, 0.6667, 0.4794], ["Ga", 0.3333, 0.1667, 0.4794], ["Ga", 0.5, 0.5, 0.4794], ["Ga", 0.6667, 0.8333, 0.4794], ["Ga", 0.5, 0.0, 0.4794], ["Ga", 0.6667, 0.3333, 0.4794], ["Ga", 0.8333, 0.6667, 0.4794], ["Ga", 0.8333, 0.1667, 0.4794], ["N", 0.1667, 0.6667, 0.4659], ["N", 0.3333, 1.0, 0.4659], ["N", 0.1667, 0.1667, 0.4659], ["N", 0.3333, 0.5, 0.4659], ["N", 0.5, 0.8333, 0.4659], ["N", 0.5, 0.3333, 0.4659], ["N", 0.6667, 0.6667, 0.4659], ["N", 0.8333, 1.0, 0.4659], ["N", 0.6667, 0.1667, 0.4659], ["N", 0.8333, 0.5, 0.4659], ["N", 0.0, 0.8333, 0.4659], ["N", 1.0, 0.3333, 0.4659], ["Ga", 0.1667, 0.6667, 0.4249], ["Ga", 0.3333, 1.0, 0.4249], ["Ga", 0.1667, 0.1667, 0.4249], ["Ga", 0.3333, 0.5, 0.4249], ["Ga", 0.5, 0.8333, 0.4249], ["Ga", 0.5, 0.3333, 0.4249], ["Ga", 0.6667, 0.6667, 0.4249], ["Ga", 0.8333, 1.0, 0.4249], ["Ga", 0.6667, 0.1667, 0.4249], ["Ga", 0.8333, 0.5, 0.4249], ["Ga", 0.0, 0.8333, 0.4249], ["Ga", 1.0, 0.3333, 0.4249], ["N", 0.0, 0.5, 0.4115], ["N", 0.1667, 0.8333, 0.4115], ["N", 0.0, 0.0, 0.4115], ["N", 0.1667, 0.3333, 0.4115], ["N", 0.3333, 0.6667, 0.4115], ["N", 0.3333, 0.1667, 0.4115], ["N", 0.5, 0.5, 0.4115], ["N", 0.6667, 0.8333, 0.4115], ["N", 0.5, 0.0, 0.4115], ["N", 0.6667, 0.3333, 0.4115], ["N", 0.8333, 0.6667, 0.4115], ["N", 0.8333, 0.1667, 0.4115], ["Ga", 0.0, 0.5, 0.3705], ["Ga", 0.1667, 0.8333, 0.3705], ["Ga", 0.0, 0.0, 0.3705], ["Ga", 0.1667, 0.3333, 0.3705], ["Ga", 0.3333, 0.6667, 0.3705], ["Ga", 0.3333, 0.1667, 0.3705], ["Ga", 0.5, 0.5, 0.3705], ["Ga", 0.6667, 0.8333, 0.3705], ["Ga", 0.5, 0.0, 0.3705], ["Ga", 0.6667, 0.3333, 0.3705], ["Ga", 0.8333, 0.6667, 0.3705], ["Ga", 0.8333, 0.1667, 0.3705], ["N", 0.1667, 0.6667, 0.357], ["N", 0.3333, 1.0, 0.357], ["N", 0.1667, 0.1667, 0.357], ["N", 0.3333, 0.5, 0.357], ["N", 0.5, 0.8333, 0.357], ["N", 0.5, 0.3333, 0.357], ["N", 0.6667, 0.6667, 0.357], ["N", 0.8333, 1.0, 0.357], ["N", 0.6667, 0.1667, 0.357], ["N", 0.8333, 0.5, 0.357], ["N", 0.0, 0.8333, 0.357], ["N", 1.0, 0.3333, 0.357], ["H", 0.3333, 1.0, 0.3356], ["H", 0.1667, 0.1667, 0.3356], ["H", 0.3333, 0.5, 0.3356], ["H", 0.5, 0.8333, 0.3356], ["H", 0.6667, 0.6667, 0.3356], ["H", 0.6667, 0.1667, 0.3356], ["H", 0.8333, 0.5, 0.3356], ["H", 0.0, 0.8333, 0.3356], ["H", 1.0, 0.3333, 0.3356], ["Ga", 0.9965, 0.4948, 0.9978], ["Ga", 0.1648, 0.8342, 0.0068], ["Ga", 0.0019, 0.0037, 0.9994], ["Ga", 0.166, 0.3322, 0.9976], ["Ga", 0.3338, 0.666, 0.9983], ["Ga", 0.3339, 0.1689, 0.0025], ["Ga", 0.5015, 0.4988, 0.9982], ["Ga", 0.6733, 0.8299, 0.9984], ["Ga", 0.5017, 0.9992, 0.9973], ["Ga", 0.6657, 0.3311, 0.0003], ["Ga", 0.8403, 0.6684, 0.0012], ["Ga", 0.8315, 0.1642, 0.0018], ["N", 0.1636, 0.6642, 0.0123], ["N", 0.3361, 0.9983, 0.0136], ["N", 0.166, 0.1695, 0.0137], ["N", 0.3326, 0.4988, 0.0122], ["N", 0.503, 0.8321, 0.0113], ["N", 0.5024, 0.3357, 0.0141], ["N", 0.6695, 0.6636, 0.0129], ["N", 0.8343, 0.9977, 0.0139], ["N", 0.6629, 0.1636, 0.0138], ["N", 0.8352, 0.4974, 0.0133], ["N", 0.0019, 0.8388, 0.0151], ["N", 0.0023, 0.3345, 0.0127], ["Ga", 0.1661, 0.6641, 0.0545], ["Ga", 0.336, 0.0013, 0.055], ["Ga", 0.1657, 0.1675, 0.0543], ["Ga", 0.3331, 0.499, 0.0533], ["Ga", 0.5011, 0.8337, 0.0531], ["Ga", 0.5013, 0.3352, 0.0545], ["Ga", 0.6662, 0.666, 0.0539], ["Ga", 0.8332, 0.9991, 0.0543], ["Ga", 0.6657, 0.1662, 0.0543], ["Ga", 0.8336, 0.4991, 0.0542], ["Ga", 0.9987, 0.8345, 0.0556], ["Ga", 0.0011, 0.3338, 0.0538], ["N", 0.0, 0.5, 0.0679], ["N", 0.1667, 0.8333, 0.0679], ["N", 0.0, 0.0, 0.0679], ["N", 0.1667, 0.3333, 0.0679], ["N", 0.3333, 0.6667, 0.0679], ["N", 0.3333, 0.1667, 0.0679], ["N", 0.5, 0.5, 0.0679], ["N", 0.6667, 0.8333, 0.0679], ["N", 0.5, 0.0, 0.0679], ["N", 0.6667, 0.3333, 0.0679], ["N", 0.8333, 0.6667, 0.0679], ["N", 0.8333, 0.1667, 0.0679], ["Ga", 0.0, 0.5, 0.1089], ["Ga", 0.1667, 0.8333, 0.1089], ["Ga", 0.0, 0.0, 0.1089], ["Ga", 0.1667, 0.3333, 0.1089], ["Ga", 0.3333, 0.6667, 0.1089], ["Ga", 0.3333, 0.1667, 0.1089], ["Ga", 0.5, 0.5, 0.1089], ["Ga", 0.6667, 0.8333, 0.1089], ["Ga", 0.5, 0.0, 0.1089], ["Ga", 0.6667, 0.3333, 0.1089], ["Ga", 0.8333, 0.6667, 0.1089], ["Ga", 0.8333, 0.1667, 0.1089], ["N", 0.1667, 0.6667, 0.1223], ["N", 0.3333, 1.0, 0.1223], ["N", 0.1667, 0.1667, 0.1223], ["N", 0.3333, 0.5, 0.1223], ["N", 0.5, 0.8333, 0.1223], ["N", 0.5, 0.3333, 0.1223], ["N", 0.6667, 0.6667, 0.1223], ["N", 0.8333, 1.0, 0.1223], ["N", 0.6667, 0.1667, 0.1223], ["N", 0.8333, 0.5, 0.1223], ["N", 0.0, 0.8333, 0.1223], ["N", 1.0, 0.3333, 0.1223], ["Ga", 0.1667, 0.6667, 0.1634], ["Ga", 0.3333, 1.0, 0.1634], ["Ga", 0.1667, 0.1667, 0.1634], ["Ga", 0.3333, 0.5, 0.1634], ["Ga", 0.5, 0.8333, 0.1634], ["Ga", 0.5, 0.3333, 0.1634], ["Ga", 0.6667, 0.6667, 0.1634], ["Ga", 0.8333, 1.0, 0.1634], ["Ga", 0.6667, 0.1667, 0.1634], ["Ga", 0.8333, 0.5, 0.1634], ["Ga", 0.0, 0.8333, 0.1634], ["Ga", 1.0, 0.3333, 0.1634], ["N", 0.0, 0.5, 0.1768], ["N", 0.1667, 0.8333, 0.1768], ["N", 0.0, 0.0, 0.1768], ["N", 0.1667, 0.3333, 0.1768], ["N", 0.3333, 0.6667, 0.1768], ["N", 0.3333, 0.1667, 0.1768], ["N", 0.5, 0.5, 0.1768], ["N", 0.6667, 0.8333, 0.1768], ["N", 0.5, 0.0, 0.1768], ["N", 0.6667, 0.3333, 0.1768], ["N", 0.8333, 0.6667, 0.1768], ["N", 0.8333, 0.1667, 0.1768], ["Ga", 0.0, 0.5, 0.2178], ["Ga", 0.1667, 0.8333, 0.2178], ["Ga", 0.0, 0.0, 0.2178], ["Ga", 0.1667, 0.3333, 0.2178], ["Ga", 0.3333, 0.6667, 0.2178], ["Ga", 0.3333, 0.1667, 0.2178], ["Ga", 0.5, 0.5, 0.2178], ["Ga", 0.6667, 0.8333, 0.2178], ["Ga", 0.5, 0.0, 0.2178], ["Ga", 0.6667, 0.3333, 0.2178], ["Ga", 0.8333, 0.6667, 0.2178], ["Ga", 0.8333, 0.1667, 0.2178], ["N", 0.1667, 0.6667, 0.2312], ["N", 0.3333, 1.0, 0.2312], ["N", 0.1667, 0.1667, 0.2312], ["N", 0.3333, 0.5, 0.2312], ["N", 0.5, 0.8333, 0.2312], ["N", 0.5, 0.3333, 0.2312], ["N", 0.6667, 0.6667, 0.2312], ["N", 0.8333, 1.0, 0.2312], ["N", 0.6667, 0.1667, 0.2312], ["N", 0.8333, 0.5, 0.2312], ["N", 0.0, 0.8333, 0.2312], ["N", 1.0, 0.3333, 0.2312], ["H", 0.3333, 1.0, 0.2526], ["H", 0.1667, 0.1667, 0.2526], ["H", 0.3333, 0.5, 0.2526], ["H", 0.5, 0.8333, 0.2526], ["H", 0.6667, 0.6667, 0.2526], ["H", 0.6667, 0.1667, 0.2526], ["H", 0.8333, 0.5, 0.2526], ["H", 0.0, 0.8333, 0.2526], ["H", 1.0, 0.3333, 0.2526], ["O", 0.7313, 0.5652, 0.7912], ["O", 0.0219, 0.7982, 0.6749], ["O", 0.322, 0.4796, 0.7816], ["O", 0.4865, 0.5006, 0.9601], ["Y", 0.881, 0.8252, 0.9343], ["Y", 0.0049, 0.347, 0.8222], ["Zn", 0.7922, 0.8022, 0.8683], ["O", 0.3778, 0.1204, 0.913], ["Zn", 0.362, 0.2744, 0.7045], ["Zn", 0.3335, 0.8384, 0.6436], ["Zn", 0.4973, 0.8186, 0.8266], ["Zn", 0.8467, 0.3504, 0.6488], ["Zn", 0.181, 0.4932, 0.6424], ["Zn", 0.8224, 0.222, 0.7695], ["Zn", 0.1444, 0.362, 0.6995], ["O", 0.5035, 0.1255, 0.779], ["Zn", 0.3541, 0.3483, 0.7592], ["Zn", 0.5327, 0.9621, 0.7662], ["O", 0.2612, 0.0648, 0.8536], ["Zn", 0.8294, 0.0749, 0.6968], ["Zn", 0.861, 0.4948, 0.7878], ["O", 0.8337, 0.6524, 0.6264], ["O", 0.5008, 0.0067, 0.6259], ["Y", 0.459, 0.1494, 0.6567], ["Zn", 0.3366, 0.3402, 0.6462], ["Zn", 0.9924, 0.1707, 0.6437], ["Zn", 0.1473, 0.654, 0.9429], ["O", 0.7161, 0.8269, 0.9031], ["O", 0.705, 0.8299, 0.9603], ["O", 0.5094, 0.0103, 0.9582], ["Zn", 0.6503, 0.4919, 0.6483], ["Zn", 0.8442, 0.6418, 0.6916], ["O", 0.6289, 0.6943, 0.7549], ["Zn", 0.97, 0.296, 0.9411], ["O", 0.4366, 0.4263, 0.8439], ["O", 0.1298, 0.4529, 0.8612], ["Zn", 0.3824, 0.9421, 0.9218], ["O", 0.6311, 0.7541, 0.8148], ["O", 0.2349, 0.2786, 0.8943], ["O", 0.2229, 0.2908, 0.7266], ["Zn", 0.6169, 0.5688, 0.8265], ["Y", 0.0549, 0.1065, 0.7533], ["Zn", 0.1978, 0.6442, 0.8619], ["O", 0.4122, 0.7962, 0.788], ["Zn", 0.6675, 0.0022, 0.6392], ["Y", 0.5046, 0.6703, 0.6628], ["O", 0.1174, 0.2264, 0.8331], ["Zn", 0.2727, 0.6583, 0.7205], ["O", 0.9012, 0.6871, 0.965], ["Zn", 0.323, 0.9389, 0.8359], ["O", 0.0419, 0.9748, 0.9035], ["O", 0.8342, 0.6607, 0.7304], ["O", 0.4977, 0.5078, 0.6273], ["Y", 0.6938, 0.9941, 0.9364], ["O", 0.2563, 0.0977, 0.6805], ["O", 0.5065, 0.3486, 0.7385], ["O", 0.7564, 0.5857, 0.9167], ["O", 0.8661, 0.1717, 0.9075], ["Zn", 0.6636, 0.5286, 0.7503], ["Zn", 0.207, 0.7477, 0.7805], ["Zn", 0.7279, 0.4944, 0.8803], ["Y", 0.6822, 0.1373, 0.8737], ["O", 0.9834, 0.9937, 0.6298], ["Zn", 0.6273, 0.1517, 0.8103], ["O", 0.2485, 0.1917, 0.7873], ["O", 0.5968, 0.0635, 0.7304], ["O", 0.338, 0.1673, 0.9652], ["O", 0.8481, 0.159, 0.8469], ["O", 0.9885, 0.4827, 0.9569], ["O", 0.8721, 0.4814, 0.6796], ["O", 0.1927, 0.7974, 0.9182], ["O", 0.8303, 0.1792, 0.6267], ["O", 0.0184, 0.5056, 0.6284], ["Zn", 0.7777, 0.7619, 0.7863], ["O", 0.5251, 0.0114, 0.8394], ["O", 0.6673, 0.3294, 0.6302], ["Zn", 0.1393, 0.4584, 0.765], ["O", 0.2342, 0.784, 0.7394], ["O", 0.305, 0.6546, 0.9603], ["O", 0.7017, 0.6719, 0.6729], ["O", 0.1595, 0.3187, 0.6251], ["O", 0.8267, 0.1589, 0.9642], ["Y", 0.0129, 0.1497, 0.8748], ["Zn", 0.7734, 0.8002, 0.7282], ["Zn", 0.8122, 0.9953, 0.8159], ["O", 0.1923, 0.026, 0.7413], ["Zn", 0.3102, 0.0558, 0.7728], ["O", 0.8876, 0.991, 0.7232], ["O", 0.6671, 0.9495, 0.6766], ["O", 0.544, 0.9553, 0.9016], ["Zn", 0.9148, 0.4474, 0.7169], ["O", 0.0128, 0.2652, 0.7764], ["Zn", 0.4825, 0.6706, 0.7795], ["Y", 0.1053, 0.0178, 0.8192], ["O", 0.6305, 0.3013, 0.8776], ["O", 0.3403, 0.6779, 0.6287], ["Zn", 0.5154, 0.9213, 0.7027], ["Zn", 0.8193, 0.8099, 0.6441], ["Zn", 0.3234, 0.5035, 0.9434], ["O", 0.0669, 0.5518, 0.7908], ["Zn", 0.3164, 0.4758, 0.8721], ["O", 0.0173, 0.0027, 0.9613], ["Zn", 0.8163, 0.5049, 0.9467], ["Zn", 0.5893, 0.5909, 0.9265], ["Zn", 0.5144, 0.7673, 0.8909], ["O", 0.7608, 0.6308, 0.8547], ["O", 0.157, 0.3256, 0.9571], ["O", 0.9187, 0.9571, 0.847], ["Zn", 0.2947, 0.3479, 0.8145], ["O", 0.2897, 0.4649, 0.6709], ["O", 0.8011, 0.3241, 0.8093], ["O", 0.4, 0.6973, 0.858], ["O", 0.9669, 0.2447, 0.6788], ["O", 0.3179, 0.1618, 0.6262], ["Zn", 0.5924, 0.231, 0.7444], ["O", 0.6635, 0.8287, 0.6263], ["O", 0.4257, 0.5749, 0.9076], ["Zn", 0.0027, 0.6652, 0.6454], ["O", 0.6692, 0.337, 0.9617], ["O", 0.2134, 0.9055, 0.801], ["O", 0.7996, 0.3632, 0.7489], ["Zn", 0.1394, 0.9832, 0.649], ["O", 0.1707, 0.7918, 0.8579], ["O", 0.4934, 0.3494, 0.6731], ["O", 0.1037, 0.4805, 0.7249], ["O", 0.4372, 0.7201, 0.7015], ["O", 0.373, 0.935, 0.6789], ["O", 0.9316, 0.9478, 0.7876], ["Y", 0.1936, 0.1496, 0.934], ["Zn", 0.503, 0.1947, 0.9457], ["Y", 0.4026, 0.2477, 0.8743], ["O", 0.1694, 0.8383, 0.6267], ["Zn", 0.1453, 0.8953, 0.8864], ["Y", 0.19, 0.9026, 0.7079], ["O", 0.7116, 0.0449, 0.7888]]}, "definitions": "The barrier for holes is the channel's valence edge less the insulator's, and that for electrons is the insulator's conduction edge less the channel's. By our own rule, the glass's valence edge passes over one filled level for every 20 anions, which in oxides usually puts it 0.2 to 0.7 eV under the highest, and with nitrogen can put it further. Its conduction edge passes over up to as many empty levels that are spread over fewer than ten atoms.", "run_times": ["r²SCAN and HSE06 on the channel's crystal (4 atoms): 11 s on 16 vCPUs (Intel Xeon).", "melt, quench and vibrations of the glass with PET-MAD, 6 runs (126 atoms): 2,283 to 2,630 s each on 4 vCPUs (AMD EPYC).", "r²SCAN relaxation of the glass in the DFT code, 6 runs (126 atoms): 142 to 496 s each on 16 vCPUs (Intel Xeon).", "levels of the glass in the DFT code, once with HSE06 and twice with dielectric-dependent PBE0, 6 runs (126 atoms): 652 to 1,145 s each on 16 vCPUs (Intel Xeon).", "melt and quench of the insulator on the channel with PET-MAD, 10 runs (303 atoms): 1,214 to 1,772 s each on 16 vCPUs (AMD EPYC).", "r²SCAN relaxation of the stack in the DFT code, 10 runs (393 atoms): 318 to 1,704 s each on 16 vCPUs (Intel Xeon)."]}